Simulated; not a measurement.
{"formula": "Ca4O(PO4)2", "space_group": "P2_1", "property": "Raman spectrum", "method": {"name": "harmonic modes at Γ, from force constants, Born charges and Raman tensors by perturbation theory in r²SCAN, with Placzek's formula for a powder's areas at 532 nm and 300 K, off resonance", "program": "The DFT code, with our own scripts for the modes, their symmetries and their areas", "known_error": "In our tests on 40 insulators, half of 110 measured Raman lines were met within 1.4%, and nine in ten within 7%; the line of largest area was the one that is measured strongest in 8 of 10 crystals (whose spectra we took from memory), and no efficiency was set against a measured one."}, "notes": ["Strongest means of largest area. Widths aren't calculated, and a narrow line may stand taller.", "Only a few kinds of bond are examined in naming a mode's motion, so it may also stretch others.", "Stability away from Γ wasn't calculated.", "The remaining notes are on the crystal's structure and ground state.", "The gap in r²SCAN is typically 20 to 30% too narrow, by our tests."], "caution": "Some of these results are doubtful; see the notes after them.", "structure": {"cell": {"a": 6.999, "b": 11.944, "c": 9.432, "beta": 90.85}, "sites": [["Ca", "2a", 0.0133, 0, 0.3628], ["Ca", "2a", 0.0324, 0.7748, 0.8935], ["Ca", "2a", 0.2301, 0.2348, 0.4683], ["Ca", "2a", 0.248, 0.5098, 0.0127], ["Ca", "2a", 0.2583, 0.0395, 0.7436], ["Ca", "2a", 0.2708, 0.7312, 0.2526], ["Ca", "2a", 0.4675, 0.2297, 0.1027], ["Ca", "2a", 0.4867, 0.9848, 0.4127], ["P", "2a", 0.2319, 0.3229, 0.7852], ["P", "2a", 0.239, 0.008, 0.0895], ["P", "2a", 0.2368, 0.4726, 0.3198], ["P", "2a", 0.2904, 0.7571, 0.6248], ["O", "2a", 0.0425, 0.2985, 0.7064], ["O", "2a", 0.0797, 0.5491, 0.2612], ["O", "2a", 0.0825, 0.958, 0.9929], ["O", "2a", 0.096, 0.6955, 0.6263], ["O", "2a", 0.1653, 0.1172, 0.1596], ["O", "2a", 0.2089, 0.4347, 0.4745], ["O", "2a", 0.2288, 0.2952, 0.9446], ["O", "2a", 0.2309, 0.0592, 0.5099], ["O", "2a", 0.2476, 0.3655, 0.227], ["O", "2a", 0.2645, 0.6932, 0.0156], ["O", "2a", 0.2705, 0.4509, 0.774], ["O", "2a", 0.2901, 0.9293, 0.2137], ["O", "2a", 0.2891, 0.8419, 0.75], ["O", "2a", 0.3276, 0.8143, 0.4835], ["O", "2a", 0.3851, 0.2528, 0.7113], ["O", "2a", 0.4137, 0.0373, -0.0014], ["O", "2a", 0.4218, 0.5406, 0.314], ["O", "2a", 0.4585, 0.6748, 0.6578]], "relaxed_in": "r²SCAN", "starting_structure": "a measured one from the Crystallography Open Database"}, "values": {"lines_allowed_by_symmetry": 177, "strongest_line_cm-1": 957, "strongest_line_percent_of_area": 10, "strongest_line_efficiency_1e-9_per_cm_per_sr": 14, "total_efficiency_1e-9_per_cm_per_sr": 140, "lines": [{"frequency_cm-1": 60, "symmetry": "B", "area_percent_of_strongest": 5, "kinetic_energy_and_motion": "O 60%, Ca 36%"}, {"frequency_cm-1": 67, "symmetry": "A", "area_percent_of_strongest": 6, "kinetic_energy_and_motion": "O 49%, Ca 40%"}, {"frequency_cm-1": 74, "symmetry": "A", "area_percent_of_strongest": 5, "kinetic_energy_and_motion": "O 50%, Ca 37%"}, {"frequency_cm-1": 78, "symmetry": "A", "area_percent_of_strongest": 5, "kinetic_energy_and_motion": "Ca 57%, O 36%"}, {"frequency_cm-1": 80, "symmetry": "B", "area_percent_of_strongest": 4, "kinetic_energy_and_motion": "O 54%, Ca 41%"}, {"frequency_cm-1": 82, "symmetry": "A", "area_percent_of_strongest": 5, "kinetic_energy_and_motion": "O 52%, Ca 35%"}, {"frequency_cm-1": 86, "symmetry": "B", "area_percent_of_strongest": 5, "kinetic_energy_and_motion": "O 61%, Ca 27%"}, {"frequency_cm-1": 92, "symmetry": "A", "area_percent_of_strongest": 3, "kinetic_energy_and_motion": "Ca 54%, O 37%"}, {"frequency_cm-1": 93, "symmetry": "B", "area_percent_of_strongest": 2, "kinetic_energy_and_motion": "Ca 54%, O 42%"}, {"frequency_cm-1": 97, "symmetry": "A", "area_percent_of_strongest": 2, "kinetic_energy_and_motion": "O 48%, Ca 40%"}, {"frequency_cm-1": 101, "symmetry": "B", "area_percent_of_strongest": 10, "kinetic_energy_and_motion": "Ca 63%, O 31%"}, {"frequency_cm-1": 104, "symmetry": "B", "area_percent_of_strongest": 4, "kinetic_energy_and_motion": "O 48%, Ca 39%"}, {"frequency_cm-1": 105, "symmetry": "A", "area_percent_of_strongest": 5, "kinetic_energy_and_motion": "Ca 47%, O 43%"}, {"frequency_cm-1": 110, "symmetry": "A", "area_percent_of_strongest": 1, "kinetic_energy_and_motion": "O 48%, Ca 46%"}, {"frequency_cm-1": 114, "symmetry": "A", "area_percent_of_strongest": 5, "kinetic_energy_and_motion": "O 45%, Ca 44%"}, {"frequency_cm-1": 118, "symmetry": "B", "area_percent_of_strongest": 2, "kinetic_energy_and_motion": "O 47%, Ca 37%, P 16%"}, {"frequency_cm-1": 121, "symmetry": "A", "area_percent_of_strongest": 2, "kinetic_energy_and_motion": "O 47%, Ca 38%"}, {"frequency_cm-1": 125, "symmetry": "A", "area_percent_of_strongest": "<1", "kinetic_energy_and_motion": "O 57%, Ca 31%"}, {"frequency_cm-1": 126, "symmetry": "B", "area_percent_of_strongest": 6, "kinetic_energy_and_motion": "O 55%, Ca 33%"}, {"frequency_cm-1": 131, "symmetry": "B", "area_percent_of_strongest": "<1", "kinetic_energy_and_motion": "Ca 48%, O 46%"}, {"frequency_cm-1": 134, "symmetry": "A", "area_percent_of_strongest": 1, "kinetic_energy_and_motion": "Ca 47%, O 46%"}, {"frequency_cm-1": 136, "symmetry": "B", "area_percent_of_strongest": 1, "kinetic_energy_and_motion": "O 52%, Ca 39%"}, {"frequency_cm-1": 139, "symmetry": "B", "area_percent_of_strongest": 2, "kinetic_energy_and_motion": "Ca 51%, O 40%"}, {"frequency_cm-1": 142, "symmetry": "A", "area_percent_of_strongest": 4, "kinetic_energy_and_motion": "Ca 47%, O 46%"}, {"frequency_cm-1": 146, "symmetry": "B", "area_percent_of_strongest": "<1", "kinetic_energy_and_motion": "Ca 53%, O 39%"}, {"frequency_cm-1": 146, "symmetry": "A", "area_percent_of_strongest": 2, "kinetic_energy_and_motion": "O 53%, Ca 41%"}, {"frequency_cm-1": 149, "symmetry": "B", "area_percent_of_strongest": 2, "kinetic_energy_and_motion": "O 61%, Ca 30%"}, {"frequency_cm-1": 152, "symmetry": "A", "area_percent_of_strongest": 7, "kinetic_energy_and_motion": "O 46%, Ca 42%"}, {"frequency_cm-1": 155, "symmetry": "B", "area_percent_of_strongest": "<1", "kinetic_energy_and_motion": "O 46%, Ca 40%"}, {"frequency_cm-1": 158, "symmetry": "B", "area_percent_of_strongest": "<1", "kinetic_energy_and_motion": "O 50%, Ca 44%"}, {"frequency_cm-1": 161, "symmetry": "A", "area_percent_of_strongest": "<1", "kinetic_energy_and_motion": "O 48%, Ca 45%"}, {"frequency_cm-1": 163, "symmetry": "A", "area_percent_of_strongest": 11, "kinetic_energy_and_motion": "O 72%, Ca 23%; turns PO₄ groups"}, {"frequency_cm-1": 165, "symmetry": "B", "area_percent_of_strongest": 1, "kinetic_energy_and_motion": "O 49%, Ca 44%"}, {"frequency_cm-1": 165, "symmetry": "A", "area_percent_of_strongest": 2, "kinetic_energy_and_motion": "O 48%, Ca 47%"}, {"frequency_cm-1": 167, "symmetry": "B", "area_percent_of_strongest": "<1", "kinetic_energy_and_motion": "O 50%, Ca 34%, P 15%"}, {"frequency_cm-1": 170, "symmetry": "A", "area_percent_of_strongest": 2, "kinetic_energy_and_motion": "Ca 48%, O 45%"}, {"frequency_cm-1": 171, "symmetry": "B", "area_percent_of_strongest": 2, "kinetic_energy_and_motion": "O 64%, Ca 29%"}, {"frequency_cm-1": 171, "symmetry": "A", "area_percent_of_strongest": 5, "kinetic_energy_and_motion": "O 50%, Ca 48%"}, {"frequency_cm-1": 175, "symmetry": "B", "area_percent_of_strongest": 2, "kinetic_energy_and_motion": "Ca 55%, O 35%"}, {"frequency_cm-1": 177, "symmetry": "A", "area_percent_of_strongest": 2, "kinetic_energy_and_motion": "Ca 49%, O 41%"}, {"frequency_cm-1": 180, "symmetry": "A", "area_percent_of_strongest": 8, "kinetic_energy_and_motion": "Ca 49%, O 39%"}, {"frequency_cm-1": 182, "symmetry": "B", "area_percent_of_strongest": 2, "kinetic_energy_and_motion": "O 56%, Ca 37%"}, {"frequency_cm-1": 186, "symmetry": "A", "area_percent_of_strongest": 3, "kinetic_energy_and_motion": "O 59%, Ca 29%"}, {"frequency_cm-1": 189, "symmetry": "B", "area_percent_of_strongest": "<1", "kinetic_energy_and_motion": "O 53%, Ca 37%"}, {"frequency_cm-1": 192, "symmetry": "A", "area_percent_of_strongest": 2, "kinetic_energy_and_motion": "Ca 51%, O 40%"}, {"frequency_cm-1": 194, "symmetry": "B", "area_percent_of_strongest": 3, "kinetic_energy_and_motion": "Ca 51%, O 42%"}, {"frequency_cm-1": 195, "symmetry": "B", "area_percent_of_strongest": 2, "kinetic_energy_and_motion": "Ca 46%, O 45%"}, {"frequency_cm-1": 198, "symmetry": "B", "area_percent_of_strongest": 1, "kinetic_energy_and_motion": "Ca 46%, O 44%"}, {"frequency_cm-1": 199, "symmetry": "A", "area_percent_of_strongest": 3, "kinetic_energy_and_motion": "O 63%, Ca 25%"}, {"frequency_cm-1": 200, "symmetry": "A", "area_percent_of_strongest": 3, "kinetic_energy_and_motion": "Ca 49%, O 43%"}, {"frequency_cm-1": 202, "symmetry": "A", "area_percent_of_strongest": 4, "kinetic_energy_and_motion": "O 51%, Ca 40%"}, {"frequency_cm-1": 205, "symmetry": "B", "area_percent_of_strongest": 4, "kinetic_energy_and_motion": "O 51%, Ca 38%"}, {"frequency_cm-1": 205, "symmetry": "A", "area_percent_of_strongest": 4, "kinetic_energy_and_motion": "Ca 46%, O 43%"}, {"frequency_cm-1": 205, "symmetry": "B", "area_percent_of_strongest": 3, "kinetic_energy_and_motion": "O 52%, Ca 36%"}, {"frequency_cm-1": 206, "symmetry": "B", "area_percent_of_strongest": 5, "kinetic_energy_and_motion": "Ca 57%, O 38%"}, {"frequency_cm-1": 212, "symmetry": "B", "area_percent_of_strongest": 1, "kinetic_energy_and_motion": "Ca 52%, O 39%"}, {"frequency_cm-1": 212, "symmetry": "A", "area_percent_of_strongest": 2, "kinetic_energy_and_motion": "O 47%, Ca 45%"}, {"frequency_cm-1": 212, "symmetry": "B", "area_percent_of_strongest": 2, "kinetic_energy_and_motion": "O 50%, Ca 39%"}, {"frequency_cm-1": 216, "symmetry": "B", "area_percent_of_strongest": 2, "kinetic_energy_and_motion": "Ca 47%, O 45%"}, {"frequency_cm-1": 218, "symmetry": "A", "area_percent_of_strongest": 5, "kinetic_energy_and_motion": "O 48%, Ca 40%"}, {"frequency_cm-1": 223, "symmetry": "B", "area_percent_of_strongest": 3, "kinetic_energy_and_motion": "O 73%, Ca 24%; turns PO₄ groups"}, {"frequency_cm-1": 224, "symmetry": "A", "area_percent_of_strongest": 3, "kinetic_energy_and_motion": "O 51%, Ca 44%"}, {"frequency_cm-1": 226, "symmetry": "A", "area_percent_of_strongest": 3, "kinetic_energy_and_motion": "Ca 54%, O 40%"}, {"frequency_cm-1": 226, "symmetry": "A", "area_percent_of_strongest": 6, "kinetic_energy_and_motion": "O 57%, Ca 39%"}, {"frequency_cm-1": 228, "symmetry": "B", "area_percent_of_strongest": 3, "kinetic_energy_and_motion": "Ca 59%, O 35%"}, {"frequency_cm-1": 230, "symmetry": "A", "area_percent_of_strongest": 1, "kinetic_energy_and_motion": "Ca 63%, O 29%"}, {"frequency_cm-1": 234, "symmetry": "B", "area_percent_of_strongest": 2, "kinetic_energy_and_motion": "Ca 57%, O 37%"}, {"frequency_cm-1": 238, "symmetry": "B", "area_percent_of_strongest": 3, "kinetic_energy_and_motion": "Ca 55%, O 42%"}, {"frequency_cm-1": 241, "symmetry": "A", "area_percent_of_strongest": 2, "kinetic_energy_and_motion": "Ca 47%, O 44%"}, {"frequency_cm-1": 245, "symmetry": "A", "area_percent_of_strongest": 4, "kinetic_energy_and_motion": "Ca 49%, O 42%"}, {"frequency_cm-1": 245, "symmetry": "B", "area_percent_of_strongest": 3, "kinetic_energy_and_motion": "Ca 51%, O 39%"}, {"frequency_cm-1": 247, "symmetry": "A", "area_percent_of_strongest": 5, "kinetic_energy_and_motion": "Ca 66%, O 28%"}, {"frequency_cm-1": 253, "symmetry": "A", "area_percent_of_strongest": 2, "kinetic_energy_and_motion": "Ca 48%, O 43%"}, {"frequency_cm-1": 253, "symmetry": "B", "area_percent_of_strongest": 1, "kinetic_energy_and_motion": "O 50%, Ca 45%"}, {"frequency_cm-1": 256, "symmetry": "B", "area_percent_of_strongest": 2, "kinetic_energy_and_motion": "Ca 53%, O 39%"}, {"frequency_cm-1": 260, "symmetry": "B", "area_percent_of_strongest": 5, "kinetic_energy_and_motion": "Ca 53%, O 39%"}, {"frequency_cm-1": 262, "symmetry": "A", "area_percent_of_strongest": 2, "kinetic_energy_and_motion": "O 56%, Ca 38%"}, {"frequency_cm-1": 265, "symmetry": "B", "area_percent_of_strongest": 3, "kinetic_energy_and_motion": "O 49%, Ca 40%"}, {"frequency_cm-1": 266, "symmetry": "A", "area_percent_of_strongest": "<1", "kinetic_energy_and_motion": "O 51%, Ca 38%"}, {"frequency_cm-1": 266, "symmetry": "A", "area_percent_of_strongest": 1, "kinetic_energy_and_motion": "Ca 54%, O 41%"}, {"frequency_cm-1": 267, "symmetry": "B", "area_percent_of_strongest": 2, "kinetic_energy_and_motion": "O 60%, Ca 31%"}, {"frequency_cm-1": 277, "symmetry": "A", "area_percent_of_strongest": 2, "kinetic_energy_and_motion": "Ca 55%, O 41%"}, {"frequency_cm-1": 278, "symmetry": "B", "area_percent_of_strongest": "<1", "kinetic_energy_and_motion": "Ca 67%, O 28%"}, {"frequency_cm-1": 280, "symmetry": "A", "area_percent_of_strongest": 1, "kinetic_energy_and_motion": "Ca 58%, O 37%"}, {"frequency_cm-1": 282, "symmetry": "A", "area_percent_of_strongest": 2, "kinetic_energy_and_motion": "Ca 64%, O 31%"}, {"frequency_cm-1": 284, "symmetry": "B", "area_percent_of_strongest": 1, "kinetic_energy_and_motion": "Ca 66%, O 29%"}, {"frequency_cm-1": 286, "symmetry": "B", "area_percent_of_strongest": "<1", "kinetic_energy_and_motion": "Ca 63%, O 32%"}, {"frequency_cm-1": 290, "symmetry": "A", "area_percent_of_strongest": 1, "kinetic_energy_and_motion": "Ca 74%, O 22%"}, {"frequency_cm-1": 300, "symmetry": "B", "area_percent_of_strongest": "<1", "kinetic_energy_and_motion": "Ca 75%, O 22%"}, {"frequency_cm-1": 314, "symmetry": "B", "area_percent_of_strongest": 1, "kinetic_energy_and_motion": "Ca 85%"}, {"frequency_cm-1": 325, "symmetry": "A", "area_percent_of_strongest": 15, "kinetic_energy_and_motion": "Ca 80%, O 19%"}, {"frequency_cm-1": 344, "symmetry": "B", "area_percent_of_strongest": "<1", "kinetic_energy_and_motion": "Ca 73%, O 23%"}, {"frequency_cm-1": 348, "symmetry": "A", "area_percent_of_strongest": 10, "kinetic_energy_and_motion": "Ca 79%, O 18%"}, {"frequency_cm-1": 380, "symmetry": "A", "area_percent_of_strongest": 26, "kinetic_energy_and_motion": "O 77%, Ca 23%"}, {"frequency_cm-1": 385, "symmetry": "B", "area_percent_of_strongest": 9, "kinetic_energy_and_motion": "O 83%, Ca 16%"}, {"frequency_cm-1": 389, "symmetry": "B", "area_percent_of_strongest": 4, "kinetic_energy_and_motion": "O 85%"}, {"frequency_cm-1": 389, "symmetry": "A", "area_percent_of_strongest": 1, "kinetic_energy_and_motion": "O 86%"}, {"frequency_cm-1": 395, "symmetry": "B", "area_percent_of_strongest": 6, "kinetic_energy_and_motion": "O 87%"}, {"frequency_cm-1": 400, "symmetry": "A", "area_percent_of_strongest": 38, "kinetic_energy_and_motion": "O 88%"}, {"frequency_cm-1": 410, "symmetry": "B", "area_percent_of_strongest": 4, "kinetic_energy_and_motion": "O 98%; bends PO₄ groups"}, {"frequency_cm-1": 411, "symmetry": "A", "area_percent_of_strongest": 10, "kinetic_energy_and_motion": "O 96%; bends PO₄ groups"}, {"frequency_cm-1": 413, "symmetry": "A", "area_percent_of_strongest": 6, "kinetic_energy_and_motion": "O 95%; bends PO₄ groups"}, {"frequency_cm-1": 418, "symmetry": "A", "area_percent_of_strongest": 8, "kinetic_energy_and_motion": "O 97%; bends PO₄ groups"}, {"frequency_cm-1": 420, "symmetry": "A", "area_percent_of_strongest": 14, "kinetic_energy_and_motion": "O 96%; bends PO₄ groups"}, {"frequency_cm-1": 423, "symmetry": "B", "area_percent_of_strongest": 2, "kinetic_energy_and_motion": "O 96%; bends PO₄ groups"}, {"frequency_cm-1": 426, "symmetry": "B", "area_percent_of_strongest": 2, "kinetic_energy_and_motion": "O 96%; bends PO₄ groups"}, {"frequency_cm-1": 433, "symmetry": "B", "area_percent_of_strongest": 6, "kinetic_energy_and_motion": "O 94%; bends PO₄ groups"}, {"frequency_cm-1": 439, "symmetry": "B", "area_percent_of_strongest": 2, "kinetic_energy_and_motion": "O 95%; bends PO₄ groups"}, {"frequency_cm-1": 443, "symmetry": "A", "area_percent_of_strongest": 16, "kinetic_energy_and_motion": "O 90%; bends PO₄ groups"}, {"frequency_cm-1": 444, "symmetry": "A", "area_percent_of_strongest": 10, "kinetic_energy_and_motion": "O 95%; bends PO₄ groups"}, {"frequency_cm-1": 448, "symmetry": "B", "area_percent_of_strongest": 2, "kinetic_energy_and_motion": "O 93%; bends PO₄ groups"}, {"frequency_cm-1": 451, "symmetry": "A", "area_percent_of_strongest": 3, "kinetic_energy_and_motion": "O 94%; bends PO₄ groups"}, {"frequency_cm-1": 456, "symmetry": "B", "area_percent_of_strongest": 3, "kinetic_energy_and_motion": "O 95%; bends PO₄ groups"}, {"frequency_cm-1": 458, "symmetry": "A", "area_percent_of_strongest": 6, "kinetic_energy_and_motion": "O 93%"}, {"frequency_cm-1": 465, "symmetry": "A", "area_percent_of_strongest": 4, "kinetic_energy_and_motion": "O 90%"}, {"frequency_cm-1": 467, "symmetry": "B", "area_percent_of_strongest": 2, "kinetic_energy_and_motion": "O 90%"}, {"frequency_cm-1": 473, "symmetry": "B", "area_percent_of_strongest": 7, "kinetic_energy_and_motion": "O 88%; bends PO₄ groups"}, {"frequency_cm-1": 485, "symmetry": "A", "area_percent_of_strongest": 14, "kinetic_energy_and_motion": "O 89%"}, {"frequency_cm-1": 489, "symmetry": "B", "area_percent_of_strongest": 5, "kinetic_energy_and_motion": "O 82%"}, {"frequency_cm-1": 497, "symmetry": "A", "area_percent_of_strongest": 4, "kinetic_energy_and_motion": "O 88%"}, {"frequency_cm-1": 503, "symmetry": "B", "area_percent_of_strongest": 2, "kinetic_energy_and_motion": "O 80%"}, {"frequency_cm-1": 546, "symmetry": "A", "area_percent_of_strongest": 4, "kinetic_energy_and_motion": "O 76%, P 23%; bends PO₄ groups"}, {"frequency_cm-1": 548, "symmetry": "A", "area_percent_of_strongest": 2, "kinetic_energy_and_motion": "O 76%, P 24%; bends PO₄ groups"}, {"frequency_cm-1": 549, "symmetry": "B", "area_percent_of_strongest": "<1", "kinetic_energy_and_motion": "O 76%, P 23%; bends PO₄ groups"}, {"frequency_cm-1": 550, "symmetry": "B", "area_percent_of_strongest": "<1", "kinetic_energy_and_motion": "O 77%, P 22%; bends PO₄ groups"}, {"frequency_cm-1": 556, "symmetry": "A", "area_percent_of_strongest": 2, "kinetic_energy_and_motion": "O 77%, P 22%; bends PO₄ groups"}, {"frequency_cm-1": 557, "symmetry": "B", "area_percent_of_strongest": 4, "kinetic_energy_and_motion": "O 76%, P 22%; bends PO₄ groups"}, {"frequency_cm-1": 559, "symmetry": "A", "area_percent_of_strongest": 3, "kinetic_energy_and_motion": "O 75%, P 23%; bends PO₄ groups"}, {"frequency_cm-1": 562, "symmetry": "A", "area_percent_of_strongest": 1, "kinetic_energy_and_motion": "O 76%, P 23%; bends PO₄ groups"}, {"frequency_cm-1": 567, "symmetry": "B", "area_percent_of_strongest": 5, "kinetic_energy_and_motion": "O 79%, P 18%; bends PO₄ groups"}, {"frequency_cm-1": 572, "symmetry": "B", "area_percent_of_strongest": 1, "kinetic_energy_and_motion": "O 73%, P 24%; bends PO₄ groups"}, {"frequency_cm-1": 574, "symmetry": "A", "area_percent_of_strongest": "<1", "kinetic_energy_and_motion": "O 74%, P 24%; bends PO₄ groups"}, {"frequency_cm-1": 574, "symmetry": "B", "area_percent_of_strongest": 3, "kinetic_energy_and_motion": "O 76%, P 21%; bends PO₄ groups"}, {"frequency_cm-1": 582, "symmetry": "A", "area_percent_of_strongest": 1, "kinetic_energy_and_motion": "O 76%, P 22%; bends PO₄ groups"}, {"frequency_cm-1": 585, "symmetry": "B", "area_percent_of_strongest": 1, "kinetic_energy_and_motion": "O 77%, P 21%; bends PO₄ groups"}, {"frequency_cm-1": 586, "symmetry": "B", "area_percent_of_strongest": 1, "kinetic_energy_and_motion": "O 79%, P 18%; bends PO₄ groups"}, {"frequency_cm-1": 589, "symmetry": "A", "area_percent_of_strongest": 2, "kinetic_energy_and_motion": "O 79%, P 20%; bends PO₄ groups"}, {"frequency_cm-1": 591, "symmetry": "A", "area_percent_of_strongest": 5, "kinetic_energy_and_motion": "O 77%, P 21%; bends PO₄ groups"}, {"frequency_cm-1": 593, "symmetry": "B", "area_percent_of_strongest": 5, "kinetic_energy_and_motion": "O 78%, P 21%; bends PO₄ groups"}, {"frequency_cm-1": 599, "symmetry": "B", "area_percent_of_strongest": 2, "kinetic_energy_and_motion": "O 77%, P 22%; bends PO₄ groups"}, {"frequency_cm-1": 601, "symmetry": "A", "area_percent_of_strongest": 6, "kinetic_energy_and_motion": "O 76%, P 22%; bends PO₄ groups"}, {"frequency_cm-1": 609, "symmetry": "A", "area_percent_of_strongest": 5, "kinetic_energy_and_motion": "O 76%, P 23%; bends PO₄ groups"}, {"frequency_cm-1": 612, "symmetry": "B", "area_percent_of_strongest": 1, "kinetic_energy_and_motion": "O 76%, P 22%; bends PO₄ groups"}, {"frequency_cm-1": 617, "symmetry": "A", "area_percent_of_strongest": "<1", "kinetic_energy_and_motion": "O 78%, P 20%; bends PO₄ groups"}, {"frequency_cm-1": 619, "symmetry": "B", "area_percent_of_strongest": 1, "kinetic_energy_and_motion": "O 78%, P 19%; bends PO₄ groups"}, {"frequency_cm-1": 932, "symmetry": "A", "area_percent_of_strongest": 66, "kinetic_energy_and_motion": "O 96%; stretches P–O symmetrically"}, {"frequency_cm-1": 933, "symmetry": "B", "area_percent_of_strongest": 2, "kinetic_energy_and_motion": "O 97%; stretches P–O symmetrically"}, {"frequency_cm-1": 939, "symmetry": "A", "area_percent_of_strongest": 54, "kinetic_energy_and_motion": "O 94%; stretches P–O"}, {"frequency_cm-1": 939, "symmetry": "B", "area_percent_of_strongest": 12, "kinetic_energy_and_motion": "O 93%; stretches P–O"}, {"frequency_cm-1": 950, "symmetry": "B", "area_percent_of_strongest": 17, "kinetic_energy_and_motion": "O 97%; stretches P–O symmetrically"}, {"frequency_cm-1": 950, "symmetry": "A", "area_percent_of_strongest": 74, "kinetic_energy_and_motion": "O 98%; stretches P–O symmetrically"}, {"frequency_cm-1": 957, "symmetry": "A", "area_percent_of_strongest": 100, "kinetic_energy_and_motion": "O 95%; stretches P–O"}, {"frequency_cm-1": 958, "symmetry": "B", "area_percent_of_strongest": 16, "kinetic_energy_and_motion": "O 95%; stretches P–O"}, {"frequency_cm-1": 977, "symmetry": "A", "area_percent_of_strongest": 3, "kinetic_energy_and_motion": "O 59%, P 40%; stretches P–O antisymmetrically"}, {"frequency_cm-1": 986, "symmetry": "B", "area_percent_of_strongest": 3, "kinetic_energy_and_motion": "O 60%, P 39%; stretches P–O antisymmetrically"}, {"frequency_cm-1": 998, "symmetry": "A", "area_percent_of_strongest": 1, "kinetic_energy_and_motion": "O 60%, P 40%; stretches P–O antisymmetrically"}, {"frequency_cm-1": 1001, "symmetry": "B", "area_percent_of_strongest": 3, "kinetic_energy_and_motion": "O 61%, P 38%; stretches P–O antisymmetrically"}, {"frequency_cm-1": 1003, "symmetry": "A", "area_percent_of_strongest": 10, "kinetic_energy_and_motion": "O 60%, P 40%; stretches P–O antisymmetrically"}, {"frequency_cm-1": 1010, "symmetry": "B", "area_percent_of_strongest": 4, "kinetic_energy_and_motion": "O 58%, P 42%; stretches P–O antisymmetrically"}, {"frequency_cm-1": 1018, "symmetry": "B", "area_percent_of_strongest": 6, "kinetic_energy_and_motion": "O 59%, P 41%; stretches P–O antisymmetrically"}, {"frequency_cm-1": 1020, "symmetry": "A", "area_percent_of_strongest": 9, "kinetic_energy_and_motion": "O 58%, P 41%; stretches P–O antisymmetrically"}, {"frequency_cm-1": 1028, "symmetry": "A", "area_percent_of_strongest": 3, "kinetic_energy_and_motion": "O 60%, P 40%; stretches P–O antisymmetrically"}, {"frequency_cm-1": 1036, "symmetry": "B", "area_percent_of_strongest": 2, "kinetic_energy_and_motion": "O 58%, P 42%; stretches P–O antisymmetrically"}, {"frequency_cm-1": 1042, "symmetry": "A", "area_percent_of_strongest": 5, "kinetic_energy_and_motion": "O 57%, P 43%; stretches P–O antisymmetrically"}, {"frequency_cm-1": 1053, "symmetry": "A", "area_percent_of_strongest": 1, "kinetic_energy_and_motion": "O 57%, P 43%; stretches P–O antisymmetrically"}, {"frequency_cm-1": 1053, "symmetry": "B", "area_percent_of_strongest": "<1", "kinetic_energy_and_motion": "O 58%, P 41%; stretches P–O antisymmetrically"}, {"frequency_cm-1": 1056, "symmetry": "B", "area_percent_of_strongest": 1, "kinetic_energy_and_motion": "O 57%, P 43%; stretches P–O antisymmetrically"}, {"frequency_cm-1": 1058, "symmetry": "A", "area_percent_of_strongest": 2, "kinetic_energy_and_motion": "O 57%, P 43%; stretches P–O antisymmetrically"}, {"frequency_cm-1": 1059, "symmetry": "B", "area_percent_of_strongest": "<1", "kinetic_energy_and_motion": "O 57%, P 43%; stretches P–O antisymmetrically"}, {"frequency_cm-1": 1078, "symmetry": "A", "area_percent_of_strongest": 9, "kinetic_energy_and_motion": "O 57%, P 42%; stretches P–O antisymmetrically"}, {"frequency_cm-1": 1079, "symmetry": "B", "area_percent_of_strongest": 2, "kinetic_energy_and_motion": "O 57%, P 43%; stretches P–O antisymmetrically"}, {"frequency_cm-1": 1087, "symmetry": "A", "area_percent_of_strongest": 3, "kinetic_energy_and_motion": "O 58%, P 41%; stretches P–O antisymmetrically"}, {"frequency_cm-1": 1090, "symmetry": "B", "area_percent_of_strongest": 5, "kinetic_energy_and_motion": "O 58%, P 42%; stretches P–O antisymmetrically"}, {"frequency_cm-1": 1101, "symmetry": "A", "area_percent_of_strongest": 9, "kinetic_energy_and_motion": "O 57%, P 42%; stretches P–O antisymmetrically"}, {"frequency_cm-1": 1109, "symmetry": "B", "area_percent_of_strongest": 1, "kinetic_energy_and_motion": "O 58%, P 41%; stretches P–O antisymmetrically"}, {"frequency_cm-1": 1122, "symmetry": "A", "area_percent_of_strongest": 5, "kinetic_energy_and_motion": "O 57%, P 43%; stretches P–O antisymmetrically"}, {"frequency_cm-1": 1133, "symmetry": "B", "area_percent_of_strongest": 10, "kinetic_energy_and_motion": "O 57%, P 43%; stretches P–O antisymmetrically"}], "optical_modes_by_where_symmetry_allows_them": {"Raman and infrared": "89A + 88B"}, "mean_electronic_permittivity": 2.82}, "ground_state": {"method": "r²SCAN", "program": "dft", "energy_above_hull_meV_per_atom": 0, "magnetic_order": "none"}, "notes_on_the_results": {"notes": ["The line at 950 cm⁻¹ is 74% as strong as the strongest, so the calculation's error could make them change places.", "In the vibration at 957 cm⁻¹, with the largest move of an atom taken as 0.1 Å, the first-order changes of length include −0.01 to +0.12 Å for P–O (1.52 to 1.56 Å long, and changing most at 1.55), −0.08 to 0.00 Å for Ca–O (2.13 to 2.55 Å long, and changing most at 2.54) and −0.02 to +0.02 Å for Ca–P (2.93 to 3.51 Å long, and changing most at 3.16).", "For the three strongest lines, the sites with at least 15% of the kinetic energy are: O9 (42%), O6 (21%) and O2 (15%) in the A line at 957 cm⁻¹; O5 (36%), O16 (24%), O12 (19%) and O3 (17%) in the A line at 950 cm⁻¹; O18 (39%), O13 (24%) and O4 (21%) in the A line at 932 cm⁻¹. An element's sites are numbered in the structure's order.", "Polar modes are given at their transverse frequencies, with only the Raman area that is scattered within about 15 cm⁻¹ of those. Their longitudinal and oblique waves scatter at other frequencies, up to 1138 cm⁻¹, and are left out of the lines, the total and the shares."]}, "run_times": {"this_property": ["r²SCAN DFPT Γ-point phonons, permittivity and Born charges with their ground state (60 atoms, 12 k-points, further k-points of its own for the field's response): 6.9 min on 16 vCPUs (AMD EPYC).", "r²SCAN DFPT Raman tensors and χ⁽²⁾ with their ground state (60 atoms, 4 k-points, 24-point k-mesh for the density and further k-points of its own for the field's response): 4.6 min on 16 vCPUs (Intel Xeon).", "Together these used 3.1 vCPU-hours."]}}